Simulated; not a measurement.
{"formula": "Zn2Ga4Al5", "space_group": "P-1", "property": "optical response and colour of a metal", "method": {"name": "r²SCAN", "program": "dft", "known_error": "In our tests on 21 metals, its reflectance near 633 nm missed the measured one by 4 percentage points in the median, but by 19 to 28 in copper, TiN and AuAl₂, and in an earlier test by 38 in VN."}, "notes": ["The spectrum is that of independent particles, without local fields or spin–orbit coupling. The free electrons' damping isn't calculated, but taken as 0.1 eV. The transitions between bands are smeared by 0.1 eV, and their lifetimes, which would smooth peaks and dips, are left out.", "A reflectance is a flat surface's at normal incidence, and the colour is that of its mirror reflection in daylight. They and ε are means over polarisations. The film is free-standing and has that mean ε, and the sunlight is AM1.5G. The sphere is far smaller than the wavelength, and a value for a range is a mean over photon energy.", "The lowest plasmon is taken as the first energy at which ε₁ rises through zero with an ε₂ under 2, or under 5 if that zero is sharp. The strongest peak of energy loss can lie far higher. Over 8 eV ε₁ often grazes zero, so the plasmon can be many eV wide, and another zero could have counted. Its energy hasn't been tested against measurement.", "The remaining notes are on the crystal's structure and ground state.", "The crystal's structure is within 0.1 Å of space group C2/m."], "caution": "The crystal's structure or ground state is in some doubt; see the notes after the results.", "structure": {"cell": {"a": 2.924, "b": 4.823, "c": 13.843, "alpha": 97.2, "beta": 84.34, "gamma": 107.65}, "sites": [["Zn", "2i", 0.1082, 1.022, 0.806], ["Ga", "2i", 0.3168, 0.5453, 0.9091], ["Ga", "2i", 0.3637, 0.298, 0.5614], ["Al", "1a", 0, 0, 0], ["Al", "2i", 0.1377, 0.5415, 0.2682], ["Al", "2i", 0.3842, 0.1228, 0.3607]], "relaxed_in": "r²SCAN", "starting_structure": "a calculated one from the Alexandria database"}, "values": {"unscreened_plasma_energy_of_free_electrons_eV": 8.41, "least_unscreened_plasma_energy_over_polarisations_eV": 7.79, "polarisation_of_plasmon_and_onset": "in the direction in which the crystal conducts best", "lowest_plasmon_eV": 14.51, "interband_onset_eV": null, "reflectance_percent": {"450 nm": 89, "550 nm": 89, "633 nm": 88, "650 nm": 88}, "permittivity_at_633_nm": {"ε1": -53, "ε2": 29}, "interband_ε2": {"0.5 eV": 250, "0.75 eV": 161, "1 eV": 94, "1.25 eV": 74, "1.5 eV": 53, "2 eV": 27, "3 eV": 7.7, "5 eV": 1.5}, "plasmonic_quality_−ε1/ε2_at_633_nm": 1.8, "colour_CIELAB": {"L*": 95, "a*": 0, "b*": 0, "C*": 0}, "sunlight_absorbed_by_an_opaque_piece_percent": 11, "daylight_through_a_10_nm_film_percent": 8, "width_of_hyperbolic_range_eV": 0.0, "absorption_of_a_small_sphere_in_water_um2_per_um3": {"400 to 700 nm": 3.1, "700 to 1350 nm": 0.96}, "mean_interband_ε2_from_800_to_2500_nm": 117}, "ground_state": {"method": "r²SCAN", "program": "dft", "energy_above_hull_meV_per_atom": 93, "magnetic_order": "none"}, "notes_on_the_results": {"notes": ["The free electrons' plasma energy is 8.41 eV (8.9 nearly perpendicular to the ac plane, 8.6 at 3° from a and 7.8 at 5° from c). The plasmon is given for light polarised in the direction in which the crystal conducts best. With the transitions between bands, the lowest plasmon lies at 14.51 eV, where that polarisation's ε₁ rises through zero and ε₂, with the free electrons' part, is 0.15.", "For light polarised in the direction in which the crystal conducts best, the ε₂ of the transitions between bands is already over 1 at 0.3 eV, the lowest energy that is looked at, so no onset is given. A clear window, in which it stays under 1 just above the plasmon, is looked for only where the plasmon lies under 5 eV.", "At 633 nm, depending on the polarisation, the reflectance runs from 86 to 90%, a contrast of 4 points.", "The absorption of a small sphere of it in water has no strong, clear peak between 0.5 and 5 eV, but rises to 30 μm² per μm³ by 5 eV. The sphere's plasmon needs ε₁ near −3.5 and a small ε₂.", "The remaining notes are on the crystal's structure and ground state.", "The crystal's relaxation moved far from the starting structure."]}, "run_times": {"this_property": ["r²SCAN single point with independent-particle optics (11 atoms, 352 k-points, 176-point k-mesh for the optics, 104 bands, k·p interpolation between the k-points): 99 s on 16 vCPUs (AMD EPYC)."]}}